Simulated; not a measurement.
{"formula": "Cr5S6", "space_group": "P-31c", "property": "magnetic ground state among collinear orders", "method": {"name": "r²SCAN", "program": "dft", "known_error": "On metals of V to Ni other than oxides and halides in our tests, it told rightly whether a magnet has a net moment or is an antiferromagnet in 82 of 96, made strong magnets' net moments 14% too large on average, and gave moments to 13 of 22 that have no magnetic order. Its competing phases and elements may have used one too. Put on one zero, their energies agreed within 0.13 meV per atom in nine of ten, but about one magnetic run in fifty ended in another state."}, "notes": ["The moments are spins alone, and a site's is that within a sphere whose radius is about 0.4 of its atom's shortest bond.", "A label such as Cr1 counts that element's sites, in the structure's order.", "Moments that are too large can reverse the polarisation's sign, as they do in iron.", "In our tests r²SCAN made most magnetic metals' net moments too large, a few by over half. A weak moment can be several times too large, and even a large one may not be real.", "Without a U, r²SCAN can turn an insulating sulfide or selenide with moments into a metal, as r²SCAN did GaV₄S₈ in our tests, though most such metals had no gap in HSE06 either.", "r²SCAN's large moments on Cr made several metals' volumes over 5% too large in our tests."], "caution": "Some of these results are doubtful; see the notes after them.", "values": {"magnetic_order": "ferrimagnetic", "kind_of_order_is_decided_in_this_method": true, "net_moment_μB_per_formula_unit": 3.4, "magnetisation_T": 0.22, "site_moments_μB": {"Cr1": 3.41, "Cr2": -2.91, "Cr3": -3.23, "Cr4": 2.92}, "spin_polarisation_at_fermi_level_percent": -13, "list_of_orders": [{"order": "the ground state's order (spins opposed in all of the Cr1–Cr2 pairs at 2.93 Å, all of the Cr3–Cr4 pairs at 3.07 Å, all at 4.49 Å, none of the Cr2–Cr3 pairs at 4.58 Å and none of the Cr1–Cr4 pairs at 4.67 Å)", "energy_meV_per_magnetic_atom": -21}, {"order": "spins opposed in all of the Cr1–Cr2 pairs at 2.93 Å, half of the Cr3–Cr4 pairs at 3.07 Å, half at 4.49 Å, half of the Cr2–Cr3 pairs at 4.58 Å and none of the Cr1–Cr4 pairs at 4.67 Å", "energy_meV_per_magnetic_atom": -14.8}, {"order": "spins opposed in all of the Cr1–Cr2 pairs at 2.93 Å, 3/4 of the Cr3–Cr4 pairs at 3.07 Å, 3/4 at 4.49 Å, none of the Cr2–Cr3 pairs at 4.58 Å and 1/4 of the Cr1–Cr4 pairs at 4.67 Å", "energy_meV_per_magnetic_atom": -14.6}, {"order": "parallel spins", "energy_meV_per_magnetic_atom": 0}]}, "measured": ["The measured magnetic order is antiferromagnetic, with a ferrimagnetic phase at higher temperatures, from magnetisation curves (Dwight et al., Journal of Applied Physics, 1962).", "A real order can be non-collinear, or repeat over a longer distance than any of the few arrangements that are calculated.", "Measured: saturation moment per atom 0.05 μB (ordered NiAs type, maximum value, in ferrimagnetic state above 158 K)."], "structure": {"cell": {"a": 6.026, "c": 11.624}, "sites": [["Cr", "2a", 0, 0, 0.25], ["Cr", "2b", 0, 0, 0], ["Cr", "2c", "1/3", "2/3", 0.25], ["Cr", "4f", "1/3", "2/3", -0.0075], ["S", "12i", 0.0093, 0.3382, 0.1195]], "relaxed_in": "r²SCAN", "starting_structure": "a measured one from the Crystallography Open Database"}, "ground_state": {"method": "r²SCAN", "program": "dft", "energy_above_hull_meV_per_atom": 0}, "notes_on_the_results": {"notes": ["By their coarse meshes of k-points, the list's energies can be several meV off.", "The polarisation is averaged over about 0.1 eV, and is negative since it favours the minority spin.", "Spins are opposed in all of the Cr1–Cr2 pairs at 2.91 Å and in all of the Cr3–Cr4 pairs at 2.99 Å.", "This is the lowest state found from 76 collinear starts. The list's distances and energies, per Cr, are from rougher runs with fewer k-points, on the structure relaxed from parallel spins. With the two compared states relaxed and with the full k-points, this state lies 34 meV per Cr below parallel spins. The list leaves out further states, from −6.9 up.", "The Cr ions lie on a symmetry axis and, by a rough count from the net moment, may have their d level partly filled, and no run started from a Jahn–Teller distortion that alternates from ion to ion. So r²SCAN could have missed a gap that needs such a distortion, or an order of the orbitals or charges."]}}